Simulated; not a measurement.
{"formula": "Mg2Cd2Te3Se", "space_group": "C2", "property": "electronic permittivity and Born charges", "method": {"name": "HSE06 perturbation theory, with the ions held, on the structure from r²SCAN+rVV10", "program": "dft", "known_error": "In our tests of HSE06 on 19 crystals without moments, the electronic permittivity was typically 2% from the measured one, and at worst 35% too low."}, "notes": ["Those differ slightly, which adds to the error of any difference between the runs, and can by itself fail a check.", "The indices and the reflectance, at normal incidence, hold well below the gap and above the vibrations, and the polarisability is by Clausius and Mossotti's relation. A single permittivity is a mean over directions, and the single index and the reflectance follow from the mean electronic permittivity. The principal indices are listed lowest first, and the birefringence is their spread.", "Tensors have x along a and y in the plane of a and b, and a Born tensor is that of the atom at its site's listed position, with a row for each direction of the field. An element's sites are numbered in the structure's order.", "The structure's stability wasn't tested in HSE06.", "The values leave out spin–orbit coupling.", "The remaining notes are on the crystal's structure and ground state.", "The gap in r²SCAN+rVV10 is typically 20 to 30% too narrow, by our tests.", "With spin–orbit coupling a gap in r²SCAN+rVV10 is usually too narrow, so it needn't be nearer the real one than the gap without."], "caution": "Some of these results are doubtful; see the notes after them.", "structure": {"cell": {"a": 14.217, "b": 6.359, "c": 6.354, "beta": 116.51}, "sites": [["Mg", "4c", 0.1182, 0, 0.3837], ["Cd", "4c", 0.1219, 0.5252, 0.8632], ["Te", "2a", 0, 0.2572, 0], ["Te", "4c", 0.2498, 0.2652, 0.7406], ["Se", "2b", 0, 0.77, 0.5]], "relaxed_in": "r²SCAN+rVV10", "starting_structure": "a calculated one from the Open Quantum Materials Database"}, "values": {"electronic_permittivity": 5.71, "refractive_index": 2.39, "principal_refractive_indices": [2.388, 2.388, 2.392], "birefringence": 0.005, "reflectance_below_the_gap": 0.168, "electronic_polarisability_Å3_per_formula_unit": 37.5, "electronic_permittivity_tensor": [[5.71, 0, 0.01], [0, 5.7, 0], [0.01, 0, 5.71]], "born_charges_e": [{"site": "Mg", "mean": 1.94, "tensor": [[1.9, -0.07, -0.04], [0.08, 1.97, -0.16], [-0.03, 0.12, 1.95]]}, {"site": "Cd", "mean": 2.16, "tensor": [[2.19, 0.08, 0.01], [-0.07, 2.13, 0.12], [0.04, -0.14, 2.15]]}, {"site": "Te1", "mean": -1.97, "tensor": [[-1.89, 0, 0.12], [0, -2.04, 0], [0.05, 0, -1.97]]}, {"site": "Te2", "mean": -1.97, "tensor": [[-2.04, 0.01, -0.01], [0.01, -1.94, 0.07], [-0.01, -0.06, -1.95]]}, {"site": "Se", "mean": -2.28, "tensor": [[-2.21, 0, -0.05], [0, -2.29, 0], [-0.05, 0, -2.34]]}]}, "ground_state": {"method": "r²SCAN+rVV10", "program": "dft", "energy_above_hull_meV_per_atom": 42, "magnetic_order": "none"}, "notes_on_the_results": {"notes": ["The field's k-mesh was a little too coarse. So HSE06's response is corrected by two thirds of the change that r²SCAN shows from that mesh to a converged one, since HSE06's electronic permittivity changed by about that share in our tests. Uncorrected, the mean electronic permittivity is 5.66."]}, "run_times": {"this_property": ["HSE06 single point (8 atoms, 16 k-points): 21 s on 16 vCPUs (AMD EPYC).", "HSE06 DFPT permittivity and Born charges with their ground state (8 atoms, 16 k-points): 8.3 min on 16 vCPUs (AMD EPYC).", "HSE06 DFPT permittivity and Born charges with their ground state (8 atoms, 75 k-points): 24 min on 32 vCPUs (AMD EPYC).", "r²SCAN DFPT permittivity and Born charges with their ground state (8 atoms, 16 k-points): 94 s on 4 vCPUs (AMD EPYC).", "r²SCAN DFPT permittivity and Born charges with their ground state (8 atoms, 75 k-points): 2.0 min on 16 vCPUs (AMD EPYC).", "r²SCAN DFPT permittivity and Born charges with their ground state (8 atoms, 60 k-points, 7×7×7 k-mesh for the density and further k-points of its own for the field's response): 2.3 min on 16 vCPUs (AMD EPYC).", "Together these used 16 vCPU-hours."]}}